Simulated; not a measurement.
{"series": "The resistance of grain boundaries in Ta (bcc): twist on (110)", "what_changes": "the twist angle. A member keeps its usual name, which may be another description of the same boundary.", "about": "These values are gathered from the members' own records, and the series may have further members that aren't given here. A pair of members is compared in the methods that have both. The methods disagree on it if two put it in opposite orders, each by more than any stated margin, and it's otherwise too close to tell if one is within that margin. Signs are counted likewise. A percentage is null where the mean size is within the margin. Agreement between methods doesn't show that they're right.", "quantities": [{"quantity": "the specific resistance at 300 K, in fΩ m²", "methods_and_checks": ["Landauer transmission from plane-wave DFT, in r²SCAN, PBEsol, LAK (the meta-GGA of Lebeda, Aschebrock and Kümmel) and PBEsol+SOC (with spin–orbit coupling), across one flat, ordered boundary that r²SCAN relaxed from potentials' proposals. The resistance leaves out the perfect crystals' ballistic one. This method missed its lab check. As a share of what measured polycrystals show for each boundary crossed, which is itself uncertain by up to twofold, the median resistance of clean coincidence boundaries was about 90% in Al, 20% in Cu and 20% in Ni. Against less certain measurements it was about 50% in Au and 80% in Mo. Aluminium's coherent twin resisted 9 times as much as in its one measurement, in each of two programs. Earlier studies by this method missed too, as real boundaries in bulk metals resisted more than the calculated ones."], "members": [{"member": "Σ9 (110) twist boundary, at 38.9°", "note": "Its disturbed atoms lie in separate layers, or spread over more than 9 Å, so it may include a fault beside the named boundary, and its values are those of the whole.", "r²SCAN": 1.03, "PBEsol": 0.981, "LAK": 1.1, "PBEsol+SOC": 0.995}, {"member": "Σ11 (110) twist boundary, at 50.5°", "r²SCAN": 0.607, "PBEsol": 0.568, "LAK": 0.668, "PBEsol+SOC": 0.576}, {"member": "Σ3 (110) twist boundary, at 70.5°", "r²SCAN": 0.514, "PBEsol": 0.497, "LAK": 0.537, "PBEsol+SOC": 0.502}], "agreement": {"margin": 0.02, "all methods": {"on_each_member's_sign": {"agree": 3, "disagree": 0}, "on_each_pair's_order": {"agree": 3, "disagree": 0}}, "PBEsol against r²SCAN": {"on_each_member's_sign": {"agree": 3, "disagree": 0}, "on_each_pair's_order": {"agree": 3, "disagree": 0}, "mean_difference": -0.035, "mean_absolute_difference_as_percent_of_the_mean_size": 4.9, "mean_absolute_difference_in_changes_between_members_as_percent_of_their_mean_size": 6.2}, "LAK against r²SCAN": {"on_each_member's_sign": {"agree": 3, "disagree": 0}, "on_each_pair's_order": {"agree": 3, "disagree": 0}, "mean_difference": 0.0513, "mean_absolute_difference_as_percent_of_the_mean_size": 7.2, "mean_absolute_difference_in_changes_between_members_as_percent_of_their_mean_size": 9.1}, "PBEsol+SOC against r²SCAN": {"on_each_member's_sign": {"agree": 3, "disagree": 0}, "on_each_pair's_order": {"agree": 3, "disagree": 0}, "mean_difference": -0.026, "mean_absolute_difference_as_percent_of_the_mean_size": 3.6, "mean_absolute_difference_in_changes_between_members_as_percent_of_their_mean_size": 4.5}}}]}